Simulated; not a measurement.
{"formula": "Ag2SiTe3", "space_group": "Imm2", "property": "optical response and colour of a metal", "method": {"name": "r²SCAN+rVV10", "program": "dft", "known_error": "In our tests on 21 metals, its reflectance near 633 nm missed the measured one by 4 percentage points in the median, but by 19 to 28 in copper, TiN and AuAl₂, and in an earlier test by 38 in VN."}, "notes": ["The spectrum is that of independent particles, without local fields or spin–orbit coupling. The free electrons' damping isn't calculated, but taken as 0.1 eV. The transitions between bands are smeared by 0.1 eV, and their lifetimes, which would smooth peaks and dips, are left out.", "A reflectance is a flat surface's at normal incidence, and the colour is that of its mirror reflection in daylight. They and ε are means over polarisations. The film is free-standing and has that mean ε, and the sunlight is AM1.5G. The sphere is far smaller than the wavelength, and a value for a range is a mean over photon energy.", "r²SCAN+rVV10 puts the filled d bands of Ag too high, so any transitions from them begin too low, in a true metal by some tenths of an eV.", "The remaining notes are on the crystal's structure and ground state.", "r²SCAN+rVV10 puts Cu's and Ag's filled d levels too high, so such a compound's gap is typically 0.6 to 1.1 eV too narrow, and can close."], "caution": "Some of these results are doubtful; see the notes after them.", "structure": {"cell": {"a": 4.319, "b": 13.006, "c": 6.396}, "sites": [["Ag", "4d", 0, 0.3395, 0], ["Si", "2a", 0, 0, 0.0283], ["Te", "2b", 0, 0.5, 0.2849], ["Te", "4d", 0, 0.1613, 0.2361]], "relaxed_in": "r²SCAN+rVV10", "starting_structure": "a calculated one, made by putting other elements into a structure from the Materials Project or the Crystallography Open Database and relaxing it with the learned potential PET-OMat"}, "values": {"unscreened_plasma_energy_of_free_electrons_eV": null, "polarisation_of_plasmon_and_onset": "none, as they are those of the mean ε", "lowest_plasmon_eV": null, "interband_onset_eV": null, "reflectance_percent": {"450 nm": 32, "550 nm": 33, "633 nm": 30, "650 nm": 30}, "permittivity_at_633_nm": {"ε1": 11, "ε2": 3.7}, "interband_ε2": {"0.5 eV": 5.5, "0.75 eV": 5.3, "1 eV": 5.1, "1.25 eV": 3.2, "1.5 eV": 2.3, "2 eV": 3.8, "3 eV": 7.6, "5 eV": 9.5}, "colour_CIELAB": {"L*": 63, "a*": -2, "b*": 0, "C*": 2}, "sunlight_absorbed_by_an_opaque_piece_percent": 70, "daylight_through_a_10_nm_film_percent": 51, "width_of_hyperbolic_range_eV": 0.27, "absorption_of_a_small_sphere_in_water_um2_per_um3": {"400 to 700 nm": 6.6, "700 to 1350 nm": 3.8}, "mean_interband_ε2_from_800_to_2500_nm": 4.2}, "ground_state": {"method": "r²SCAN+rVV10", "program": "dft", "energy_above_hull_meV_per_atom": 40, "magnetic_order": "none"}, "notes_on_the_results": {"notes": ["In this method it is a semimetal, whose few free carriers depend on how the Fermi level is smeared. Their plasma energy comes out about 1.0 eV (1.4 along a, 0.6 along b and 0.7 along c), which is too rough to count as a value, and the plasmon gets none either.", "Up to 8 eV, the mean ε₂ of the transitions between bands has a local peak of 12 at 3.5 eV. It is already over 1 at 0.3 eV, the lowest energy that is looked at, so no onset is given.", "At 633 nm, depending on the polarisation, it reflects 26% along a, 33% along b and 31% along c, a contrast of 7 points.", "Between 0.5 and 5 eV, a small sphere of it in water absorbs with its most prominent peak at 1.08 eV, where its cross-section for each volume is 5.2 μm² per μm³ and ε is 2.5 + 5.2i for the polarisation that absorbs most. By 5 eV that cross-section has risen further, to 45. The sphere's plasmon needs ε₁ near −3.5 and a small ε₂.", "From 0.3 eV, the lowest energy that is looked at, to 0.57 eV the crystal is hyperbolic: ε₁ is negative for one polarisation and positive for another, and in both larger in size than ε₂. The loss matters least at 0.40 eV, where ε is −29 + 18i along a, 8.8 + 2.6i along b and 7.8 + 7.1i along c. Its upper end is set by the negative ε₁, and just beyond it ε is −7.7 + 7.9i along a.", "The remaining notes are on the crystal's structure and ground state.", "Another structure of this formula, one built by analogy with a form of Ag₂SiS₃, in space group P2_1/c, lies 25 meV per atom below the crystal."]}, "run_times": {"this_property": ["r²SCAN+rVV10 single point with independent-particle optics (6 atoms, 320 k-points, 160-point k-mesh for the optics, 94 bands, k·p interpolation between the k-points): 56 s on 4 vCPUs (AMD EPYC)."]}}